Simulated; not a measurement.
{"formula": "CuNiSbS3", "space_group": "P2_12_12_1", "property": "point defect", "of": {"defect": "interstitial Sb"}, "method": {"name": "HSE06 supercell at one k-point, with the atoms held where r²SCAN left them after a search in PBEsol, and corrected for its size", "program": "VASP 6.6.1, with our DFT code for the band gap and the permittivities, and pydefect 0.10.1 for the correction", "known_error": "This sort of defect wasn't checked systematically, but donors' levels deeper than 0.1 eV were 0.3 eV from measured ones on average, and anion vacancies' 0.5 eV."}, "notes": ["Charges from +3 to −1 were calculated, in a supercell of 96 atoms whose images lie 12.3 Å apart. There, at one mean-value k-point, away from Γ, VASP relaxed 19 defect structures with PBEsol, and then, with r²SCAN, the best at each charge that the defect held. A relaxation stops, often at its first step in the second functional, once it is predicted to gain under 4 meV more in the first or 8 meV in the second, and that gain is counted. One that runs out of steps may have up to 50 meV left. The size correction (after Kumagai and Oba) uses a static permittivity of 22 to 29 by axis, from our DFT code's perturbation theory with r²SCAN. That functional gives this crystal a direct gap of only 0.50 eV, so the permittivity is a rough one, from a coarse k-mesh that avoids the points of high symmetry.", "Each charge's spin was chosen at a k-point that splits degenerate levels, and in PBEsol unless another came close there, so a higher one may be the true one. Only its likeliest places were calculated, so a lower one may have been missed. Only the nearest neighbours are listed, so longer bonds may be left out.", "The remaining notes are on the crystal's structure and ground state.", "r²SCAN puts Cu's and Ag's filled d levels too high, so such a compound's gap is typically 0.6 to 1.1 eV too narrow, and can close."], "caution": "Some of these results are doubtful; see the notes after them.", "values": {"host_band_gap_eV": 1.42, "stable_charges": [3, 1, 0], "further_charges_may_be_stable": true, "transition_levels": [{"charges": "+3/+1", "above_valence_band_eV": 0.03, "below_conduction_band_eV": 1.39}, {"charges": "+1/0", "above_valence_band_eV": 0.58, "below_conduction_band_eV": 0.84}]}, "structure": {"cell": {"a": 4.907, "b": 7.44, "c": 12.326}, "sites": [["Cu", "4a", 0.0201, 0.1209, 0.4366], ["Ni", "4a", 0.0081, 0.6291, 0.7488], ["Sb", "4a", 0.0458, 0.1275, 0.1331], ["S", "4a", 0.2146, 0.1253, 0.9094], ["S", "4a", 0.223, 0.6296, 0.9075], ["S", "4a", 0.2191, 0.3768, 0.7045]], "relaxed_in": "r²SCAN", "starting_structure": "a calculated one from the Materials Project"}, "ground_state": {"method": "r²SCAN", "program": "our DFT code", "energy_above_hull_meV_per_atom": 0, "magnetic_order": "none"}, "notes_on_the_results": {"notes": ["VASP then ran HSE06 on four of the defect's structures and on the perfect cell, with the atoms held. Those are the states that were stable in r²SCAN or might become so, and the hybrid hasn't tested any other charge. The valence-band top is the perfect cell's highest level, moved by r²SCAN's step from its k-point to the true top, and the gap of 1.4 eV is HSE06's by our DFT code. These values leave out spin–orbit coupling, which narrows the ground state's gap by 0.02 eV.", "As the Fermi level rises through the gap, the defect's charge goes from +3 to +1, then 0. (+3/+1) lies 0.03 eV above the valence-band top and 1.39 eV below the conduction-band bottom. It takes more than one electron at once, but there the charge +2 lies 0.01 eV higher, so near that a negative U isn't shown. (+1/0) lies 0.58 eV above the valence-band top and 0.84 eV below the conduction-band bottom. No negative state was found to be stable in the gap.", "Counting from the valence-band top, the study from r²SCAN's energies, in the same gap, has (+3/+1) at 0.32 eV; (+1/0) at 0.81 eV.", "At a charge of +3, it has 2 Ni at 2.53 Å, 4 S at 2.63 to 2.83 Å, 1 Cu at 2.66 Å and 1 Sb at 2.88 Å, and one Cu atom has moved 0.9 Å off its site. At a charge of +1, it has 3 S at 2.45 to 2.98 Å, 2 Ni at 2.72 to 2.85 Å and 1 Sb at 2.86 Å, and one Sb atom has moved 1.4 Å away from it. At a charge of 0, with one unpaired electron and 66% of the atoms' spin on one Ni, it has 2 S at 2.47 Å, 2 Ni at 2.72 to 2.88 Å and 1 Sb at 2.85 Å, and one Sb atom has moved 1.5 Å away from it.", "That near the valence-band top, and at so high a charge, (+3/+1) may not lie in the gap at all, given the error of the correction for the cell's size. The search stops at a charge of +3, though the defect has more electrons to lose. So a level may be missing where the Fermi level is low."]}, "run_times": {"this_property": ["Our DFT code, r²SCAN single point (24 atoms, 24 k-points): 29 s on 4 vCPUs (AMD EPYC).", "Our DFT code, HSE06 single point with band energies (24 atoms, 54 k-points, bands at 5 k-points): 7.3 min on 32 vCPUs (AMD EPYC).", "Our DFT code, r²SCAN single point with band energies (24 atoms, 48 k-points, bands at 4 k-points): 46 s on 4 vCPUs (AMD EPYC).", "Our DFT code, r²SCAN DFPT permittivity and Born charges with their ground state (24 atoms, 30 k-points): 20 min on 16 vCPUs (AMD EPYC).", "Our DFT code, r²SCAN DFPT Γ-point phonons with their ground state (24 atoms, 30 k-points): 3.2 h on 16 vCPUs (AMD EPYC).", "pydefect, finite-size charge corrections, 25 runs: 2 to 4 s each on 4 vCPUs (AMD EPYC), summing to 70 s.", "Its runs, timed or not, include those on the perfect crystal, and the semilocal search for the defect's structures."]}}